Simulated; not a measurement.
{"formula": "Tm6Zn23", "space_group": "Fm-3m", "property": "optical response and colour of a metal", "method": {"name": "r²SCAN", "program": "our DFT code", "known_error": "In our tests on 21 metals, its reflectance near 633 nm missed the measured one by 4 percentage points in the median, but by 19 to 28 in copper, TiN and AuAl₂, and in an earlier test by 38 in VN."}, "notes": ["The spectrum is that of independent particles, without local fields or spin–orbit coupling. The free electrons' damping isn't calculated, but taken as 0.1 eV. The transitions between bands are smeared by 0.1 eV, and their lifetimes, which would smooth peaks and dips, are left out.", "A reflectance is a flat surface's at normal incidence, and the colour is that of its mirror reflection in daylight. They and ε are means over polarisations. The film is free-standing and has that mean ε, and the sunlight is AM1.5G. The sphere is far smaller than the wavelength, and a value for a range is a mean over photon energy.", "The 4f electrons of Tm are held in the core, so every transition from or to them is missing.", "The lowest plasmon is taken as the first energy at which ε₁ rises through zero with an ε₂ under 2, or under 5 if that zero is sharp. The strongest peak of energy loss can lie far higher. Over 8 eV ε₁ often grazes zero, so the plasmon can be many eV wide, and another zero could have counted. Its energy hasn't been tested against measurement.", "The remaining notes are on the crystal's structure and ground state.", "Tm is calculated as trivalent, with its 4f electrons held in the core, so their moment and levels are left out. Its PAW file is pslibrary's, regenerated with an added f projector that was set by agreement with VASP."], "structure": {"cell": {"a": 12.437}, "sites": [["Tm", "24e", 0.2946, 0, 0], ["Zn", "4a", 0, 0, 0], ["Zn", "24d", 0, 0.25, 0.25], ["Zn", "32f", 0.1229, 0.1229, 0.1229], ["Zn", "32f", 0.3288, 0.3288, 0.3288]], "relaxed_in": "r²SCAN", "starting_structure": "a calculated one from the Materials Project"}, "values": {"unscreened_plasma_energy_of_free_electrons_eV": 3.41, "lowest_plasmon_eV": 13.08, "interband_onset_eV": null, "reflectance_percent": {"450 nm": 59, "550 nm": 61, "633 nm": 61, "650 nm": 62}, "permittivity_at_633_nm": {"ε1": -5.3, "ε2": 25}, "interband_ε2": {"0.5 eV": 58, "0.75 eV": 47, "1 eV": 48, "1.25 eV": 43, "1.5 eV": 42, "2 eV": 24, "3 eV": 17, "5 eV": 5.8}, "plasmonic_quality_−ε1/ε2_at_633_nm": 0.21, "colour_CIELAB": {"L*": 82, "a*": 0, "b*": 2, "C*": 2}, "sunlight_absorbed_by_an_opaque_piece_percent": 37, "daylight_through_a_10_nm_film_percent": 18, "absorption_of_a_small_sphere_in_water_um2_per_um3": {"400 to 700 nm": 12, "700 to 1350 nm": 3.5}, "mean_interband_ε2_from_800_to_2500_nm": 46}, "ground_state": {"method": "r²SCAN", "program": "our DFT code", "energy_above_hull_meV_per_atom": 13, "magnetic_order_without_4f_moments": "none"}, "notes_on_the_results": {"notes": ["The mean ε₁ first rises through zero at 0.72 eV, but with an ε₂ of 51 that is too damped to count as a plasmon. The lowest zero that is sharp, or has little loss, is the plasmon at 13.08 eV.", "The mean ε₂ of the transitions between bands is already over 1 at 0.3 eV, the lowest energy that is looked at, so no onset is given. A clear window, in which it stays under 1 just above the plasmon, is looked for only where the plasmon lies under 5 eV.", "The absorption of a small sphere of it in water has no strong, clear peak between 0.5 and 5 eV, but rises to 74 μm² per μm³ by 5 eV. The sphere's plasmon needs ε₁ near −3.5 and a small ε₂."]}, "run_times": {"this_property": ["Our DFT code, r²SCAN single point with independent-particle optics (29 atoms, 5×5×5 k-mesh, 345 bands, k·p interpolation between the k-points): 3.7 min on 4 vCPUs (AMD EPYC)."]}}